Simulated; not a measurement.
{"formula": "BaLa2In2O7", "space_group": "P4_2/mnm", "property": "point defect", "of": {"defect": "interstitial H"}, "method": {"name": "r²SCAN supercell at one k-point, searched from several starting structures in PBEsol, relaxed in VASP, given its energies by single points in our DFT code, corrected for its size, and set against HSE06's band edges", "program": "VASP 6.6.1 for the supercells' structures, with our DFT code for their energies, our DFT code for the band edges and the permittivity, and pydefect 0.10.1 for the correction", "known_error": "Hydrogen's levels were 0.07 eV from measured ones on average in eight semiconductors, though in wide gaps it came out deep where a shallow state is also seen; formation energies were 0.5 eV off for Schottky and Frenkel pairs, nearly all in halides, and a like calculation of neutral oxygen vacancies was 0.8 eV off. All those tests but the oxygen vacancies' had VASP's energies for the supercells, and not our DFT code's. The cells weren't relaxed again in our DFT code, which would usually change the energies only slightly."}, "notes": ["Charges from +1 to −1 were calculated, in a supercell of 96 atoms whose images lie 8.4 Å apart. There, at one mean-value k-point, away from Γ, VASP relaxed eleven defect structures with PBEsol, and then, with r²SCAN, the best at each charge that the defect held. A relaxation stops, often at its first step in the second functional, once it is predicted to gain under 4 meV more in the first or 8 meV in the second, and that gain is counted. One that runs out of steps may have up to 50 meV left. The size correction (after Kumagai and Oba) uses a static permittivity of 22.", "Only its likeliest places were calculated, so a lower one may have been missed. Only the nearest neighbours are listed, so longer bonds may be left out. HSE06 often makes so wide a gap too narrow, by a few tenths of an eV or, in the widest, by over 2 eV, so levels may lie further from one edge or both than is given, and one just inside the true gap may be missed. The edges' error also passes into the formation energies of charged states, and of those with a shallow or localised carrier.", "The remaining notes are on the crystal's structure and ground state.", "The gap in r²SCAN is typically 20 to 30% too narrow, by our tests."], "structure": {"cell": {"a": 5.942, "c": 20.798}, "sites": [["Ba", "4f", 0.2421, 0.2421, 0], ["La", "8j", 0.2257, 0.2257, 0.1846], ["In", "8j", 0.2424, 0.2424, 0.3989], ["O", "4e", 0, 0, 0.0914], ["O", "4e", 0, 0, 0.3679], ["O", "4g", 0.2969, 0.7031, 0], ["O", "8h", 0, 0.5, 0.1131], ["O", "8j", 0.3136, 0.3136, 0.29]], "relaxed_in": "r²SCAN", "starting_structure": "a measured one from the Crystallography Open Database"}, "values": {"host_band_gap_eV": 4.08, "stable_charges": [1, -1], "transition_levels": [{"charges": "+1/-1", "above_valence_band_eV": 2.77, "below_conduction_band_eV": 1.31}], "formation_energy_with_fermi_level_at_valence_band_top_eV": {"+1": -1.59, "-1": 3.96}, "formation_energy_with_fermi_level_in_mid_gap_eV": 0.45, "growth_for_these_energies": {"favours_the_defect": "most", "chemical_potentials_from_elements_at_0_K_eV": {"H": -0.71}, "in_equilibrium_with": ["H₂ gas at 1000 K and 1 bar"]}}, "ground_state": {"method": "r²SCAN", "program": "our DFT code", "energy_above_hull_meV_per_atom": 0, "magnetic_order": "none"}, "notes_on_the_results": {"notes": ["Aligned by the mean electrostatic potential, HSE06's valence-band top lies 0.65 eV below r²SCAN's, and its conduction-band bottom 0.17 eV above r²SCAN's, whose gap is 3.27 eV with the supercell's settings. Unless it is said below, a deep level stays put while those edges move, so its depth changes by that edge's shift.", "The formation energies and levels are from single points in our DFT code with r²SCAN, at the same k-point, on the structures that VASP relaxed: the perfect cell's and the defect's at charges of +1, 0 and −1. The elements' energies are our DFT code's too, as the chemical potentials are. The structures, the spins and the orbitals that decide which states count are VASP's. So are r²SCAN's own gap and band edges above.", "The level (+1/−1) takes more than one electron at once (negative U), and there the charge 0 lies 1.30 eV higher by a hydrogen-like estimate.", "At a charge of +1, it has 1 O at 0.98 Å. At a charge of −1, it has 4 La at 2.43 Å and 6 O at 2.61 to 2.79 Å.", "H₂ is taken as no richer than at 1000 K and 1 bar, and all else is at 0 K. Steam and hydrogen's other gaseous compounds are counted only as solids at 0 K, so in a crystal that hydrogen reduces easily the true formation energy is higher. With the Fermi level less than 1.59 eV above the valence-band top, or less than 0.12 eV below the conduction-band bottom, its energy is below zero, so it would form until it had pushed the Fermi level back."]}, "run_times": {"this_property": ["Our DFT code, r²SCAN single point (48 atoms, 16 k-points): 24 s on 4 vCPUs (AMD EPYC).", "Our DFT code, HSE06 single point with band energies (48 atoms, 16 k-points, bands at 1 k-point): 5.1 min on 32 vCPUs (AMD EPYC).", "Our DFT code, r²SCAN single point with band energies (48 atoms, 36 k-points, bands at 4 k-points): 16 s on 16 vCPUs (AMD EPYC).", "Our DFT code, r²SCAN DFPT Γ-point phonons, permittivity and Born charges with their ground state (48 atoms, 16 k-points, further k-points of its own for the field's response): 3.8 min on 16 vCPUs (AMD EPYC).", "pydefect, finite-size charge corrections, 14 runs: 2 to 5 s each on 4 vCPUs, summing to 36 s.", "Our DFT code, r²SCAN single point, 4 runs (1 k-point): from 48 s (97 atoms, charged cell) to 3.1 min (97 atoms, spin-polarised) on 4 vCPUs (Intel Xeon), summing to 7.1 min.", "Its runs, timed or not, include those on the perfect crystal, and any on an element, but not those behind its hull of competing phases."]}}